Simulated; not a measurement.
{"formula": "ScNbB3", "space_group": "Cmcm", "property": "optical response and colour of a metal", "method": {"name": "r²SCAN", "program": "dft", "known_error": "In our tests on 21 metals, its reflectance near 633 nm missed the measured one by 4 percentage points in the median, but by 19 to 28 in copper, TiN and AuAl₂, and in an earlier test by 38 in VN."}, "notes": ["The spectrum is that of independent particles, without local fields or spin–orbit coupling. The free electrons' damping isn't calculated, but taken as 0.1 eV. The transitions between bands are smeared by 0.1 eV, and their lifetimes, which would smooth peaks and dips, are left out.", "A reflectance is a flat surface's at normal incidence, and the colour is that of its mirror reflection in daylight. They and ε are means over polarisations. The film is free-standing and has that mean ε, and the sunlight is AM1.5G. The sphere is far smaller than the wavelength, and a value for a range is a mean over photon energy.", "The lowest plasmon is taken as the first energy at which ε₁ rises through zero with an ε₂ under 2, or under 5 if that zero is sharp. The strongest peak of energy loss can lie far higher. Over 8 eV ε₁ often grazes zero, so the plasmon can be many eV wide, and another zero could have counted. Its energy hasn't been tested against measurement."], "values": {"unscreened_plasma_energy_of_free_electrons_eV": 4.59, "least_unscreened_plasma_energy_over_polarisations_eV": 3.76, "polarisation_of_plasmon_and_onset": "along c", "lowest_plasmon_eV": 21.23, "interband_onset_eV": null, "reflectance_percent": {"450 nm": 45, "550 nm": 46, "633 nm": 46, "650 nm": 46}, "permittivity_at_633_nm": {"ε1": 6.6, "ε2": 16}, "interband_ε2": {"0.5 eV": 35, "0.75 eV": 22, "1 eV": 14, "1.25 eV": 14, "1.5 eV": 14, "2 eV": 16, "3 eV": 14, "5 eV": 10}, "colour_CIELAB": {"L*": 73, "a*": -1, "b*": 1, "C*": 1}, "sunlight_absorbed_by_an_opaque_piece_percent": 48, "daylight_through_a_10_nm_film_percent": 27, "width_of_hyperbolic_range_eV": 0.0, "absorption_of_a_small_sphere_in_water_um2_per_um3": {"400 to 700 nm": 13, "700 to 1350 nm": 6.9}, "mean_interband_ε2_from_800_to_2500_nm": 19}, "structure": {"cell": {"a": 3.423, "b": 19.66, "c": 3.126}, "sites": [["Sc", "4c", 0, 0.07, 0.25], ["Nb", "4c", 0, 0.7965, 0.25], ["B", "4c", 0, 0.3844, 0.25], ["B", "4c", 0, 0.4773, 0.25], ["B", "4c", 0, 0.6651, 0.25]], "relaxed_in": "r²SCAN", "starting_structure": "a calculated one from the Alexandria database"}, "ground_state": {"method": "r²SCAN", "program": "dft", "energy_above_hull_meV_per_atom": 26, "magnetic_order": "none"}, "notes_on_the_results": {"notes": ["The free electrons' plasma energy is 4.59 eV (3.8 along a, 3.8 along b and 5.9 along c). The plasmon is given for light polarised along c, where the crystal conducts best. That polarisation's ε₁ first rises through zero at 1.63 eV, but with an ε₂ of 11 that is too damped to count as a plasmon. The lowest zero that is sharp, or has little loss, is the plasmon at 21.23 eV.", "For light polarised along c, the ε₂ of the transitions between bands is already over 1 at 0.3 eV, the lowest energy that is looked at, so no onset is given. A clear window, in which it stays under 1 just above the plasmon, is looked for only where the plasmon lies under 5 eV.", "At 633 nm, depending on the polarisation, it reflects 46% along a, 49% along b and 43% along c, a contrast of 5 points by the unrounded values.", "The absorption of a small sphere of it in water has no strong, clear peak between 0.5 and 5 eV, but rises to 47 μm² per μm³ by 5 eV. The sphere's plasmon needs ε₁ near −3.5 and a small ε₂.", "From 5.46 eV to 7.11 eV, ε₁ is negative for one polarisation and positive for another, and that is the widest of several such stretches. But to count as hyperbolic it has to be larger in size than ε₂ in both, and no such range is 0.05 eV wide. Within that stretch it comes nearest at 6.12 eV, where ε is −1.5 + 8.3i along a, 1.2 + 7.5i along b and 0.09 + 7.8i along c."]}, "run_times": {"this_property": ["r²SCAN single point with independent-particle optics (10 atoms, 640 k-points, 320-point k-mesh for the optics, 90 bands, k·p interpolation between the k-points): 55 s on 4 vCPUs (AMD EPYC)."]}}